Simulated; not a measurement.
{"series": "Core levels after adsorption of SF6 on hydroxylated crystalline oxides", "what_changes": "the oxide", "about": "These values are gathered from the members' own records, and the series may have further members that aren't given here. A pair of members is compared in the methods that have both. The methods disagree on it if two put it in opposite orders, each by more than any stated margin, and it's otherwise too close to tell if one is within that margin. Signs are counted likewise. A percentage is null where the mean size is within the margin. Agreement between methods doesn't show that they're right.", "quantities": [{"quantity": "F 1s binding energy from the clean face's vacuum level, in eV", "methods_and_checks": ["Plane-wave PAW DFT in VASP 6.6.1, as the difference of total energies with and without a core hole, corrected on a surface for the hole's periodic images. Each functional takes the same structure, which r²SCAN+rVV10 in our DFT code relaxed, mostly from a learned potential's proposal. Each element's binding energies are tied to one measured line, so the functionals' agreement on their size shows little, and it's their changes between members that test them. The runs have a frozen core, and on our test molecules r²SCAN's 2p shifts of Al, Si, P and S were on average 6 to 7% larger than all-electron PySCF's, by up to 0.6 eV, and some metals' were off by as large a share or more. A small shift whose initial- and final-state parts nearly cancel can be off by a larger one. A member with unlike atoms of an element gives the sort that its note names. Unless the quantity names an element, that atom can be of another element from one member to the next, as the one that binds comes first. Outside metals each face has its own zero, its vacuum level, so a change of binding energy between faces includes that of their potentials, and spectra wouldn't show it as it stands. Members can differ in their site and coverage, and their own records have the known errors."], "members": [{"member": "hydroxylated monoclinic ZrO₂(-111), with 4.5 bridging OH per nm²", "note": "1s of F in SF6, bonded to S, and to Zr of the surface; its own record has a doubt; its sort is unchecked against measurements. Its energy was slow to settle, probably as electrons drifted into a level that the hole pulls down, so every functional's value may include some or all of that transfer.", "HSE06": 693.79, "PBEsol": 693.55}, {"member": "hydroxylated monoclinic HfO₂(-111), with 2.3 terminal OH and 2.3 bridging OH per nm²", "note": "1s of F in SF6, bonded to S, and to Hf of the surface; its own record has a doubt; its sort is unchecked against measurements. Its energy was slow to settle, probably as electrons drifted into a level that the hole pulls down, so every functional's value may include some or all of that transfer.", "HSE06": 693.87, "PBEsol": 693.64}]}, {"quantity": "shift from free SF6's F bonded to S, in eV", "methods_and_checks": ["Plane-wave PAW DFT in VASP 6.6.1, as the difference of total energies with and without a core hole, corrected on a surface for the hole's periodic images. Each functional takes the same structure, which r²SCAN+rVV10 in our DFT code relaxed, mostly from a learned potential's proposal. Each element's binding energies are tied to one measured line, so the functionals' agreement on their size shows little, and it's their changes between members that test them. The runs have a frozen core, and on our test molecules r²SCAN's 2p shifts of Al, Si, P and S were on average 6 to 7% larger than all-electron PySCF's, by up to 0.6 eV, and some metals' were off by as large a share or more. A small shift whose initial- and final-state parts nearly cancel can be off by a larger one. A member with unlike atoms of an element gives the sort that its note names. Unless the quantity names an element, that atom can be of another element from one member to the next, as the one that binds comes first. Outside metals each face has its own zero, its vacuum level, so a change of binding energy between faces includes that of their potentials, and spectra wouldn't show it as it stands. Members can differ in their site and coverage, and their own records have the known errors."], "members": [{"member": "hydroxylated monoclinic ZrO₂(-111), with 4.5 bridging OH per nm²", "note": "1s of F in SF6, bonded to S, and to Zr of the surface; counted from free SF6's F bonded to S; its own record has a doubt; its sort is unchecked against measurements. Its energy was slow to settle, probably as electrons drifted into a level that the hole pulls down, so every functional's value may include some or all of that transfer.", "HSE06": -1.1, "PBEsol": -1.24}, {"member": "hydroxylated monoclinic HfO₂(-111), with 2.3 terminal OH and 2.3 bridging OH per nm²", "note": "1s of F in SF6, bonded to S, and to Hf of the surface; counted from free SF6's F bonded to S; its own record has a doubt; its sort is unchecked against measurements. Its energy was slow to settle, probably as electrons drifted into a level that the hole pulls down, so every functional's value may include some or all of that transfer.", "HSE06": -1.01, "PBEsol": -1.15}]}, {"quantity": "shift from the substrate's own line, of a surface atom that the species has changed, in eV", "methods_and_checks": ["Plane-wave PAW DFT in VASP 6.6.1, as the difference of total energies with and without a core hole, corrected on a surface for the hole's periodic images. Each functional takes the same structure, which r²SCAN+rVV10 in our DFT code relaxed, mostly from a learned potential's proposal. Each element's binding energies are tied to one measured line, so the functionals' agreement on their size shows little, and it's their changes between members that test them. The runs have a frozen core, and on our test molecules r²SCAN's 2p shifts of Al, Si, P and S were on average 6 to 7% larger than all-electron PySCF's, by up to 0.6 eV, and some metals' were off by as large a share or more. A small shift whose initial- and final-state parts nearly cancel can be off by a larger one. A member with unlike atoms of an element gives the sort that its note names. Unless the quantity names an element, that atom can be of another element from one member to the next, as the one that binds comes first. Outside metals each face has its own zero, its vacuum level, so a change of binding energy between faces includes that of their potentials, and spectra wouldn't show it as it stands. Members can differ in their site and coverage, and their own records have the known errors."], "members": [{"member": "hydroxylated monoclinic ZrO₂(-111), with 4.5 bridging OH per nm²", "note": "3d5/2 of surface Zr bonded to 6 O, and to F of the species; its sort is unchecked against measurements", "r²SCAN": -0.21, "HSE06": -0.21, "PBEsol": -0.17}, {"member": "hydroxylated monoclinic HfO₂(-111), with 2.3 terminal OH and 2.3 bridging OH per nm²", "note": "4f7/2 of surface Hf bonded to 6 O, and to F of the species; its sort is unchecked against measurements", "r²SCAN": -0.09, "HSE06": -0.08, "PBEsol": -0.07}], "agreement": {"margin": 0.1, "all methods": {"on_each_member's_sign": {"agree": 1, "disagree": 0, "too_close_to_tell": 1}, "on_each_pair's_order": {"agree": 0, "disagree": 0, "too_close_to_tell": 1}}, "HSE06 against r²SCAN": {"on_each_member's_sign": {"agree": 1, "disagree": 0, "too_close_to_tell": 1}, "on_each_pair's_order": {"agree": 1, "disagree": 0}, "mean_difference": 0.005, "mean_absolute_difference_as_percent_of_the_mean_size": 3.3, "mean_absolute_difference_in_changes_between_members_as_percent_of_their_mean_size": 8.3}, "PBEsol against r²SCAN": {"on_each_member's_sign": {"agree": 1, "disagree": 0, "too_close_to_tell": 1}, "on_each_pair's_order": {"agree": 0, "disagree": 0, "too_close_to_tell": 1}, "mean_difference": 0.03, "mean_absolute_difference_as_percent_of_the_mean_size": 20.0, "mean_absolute_difference_in_changes_between_members_as_percent_of_their_mean_size": 16.7}}}]}